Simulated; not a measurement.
{"formula": "Nb12AuAl3", "space_group": "Pmmm", "property": "relaxed structure and formation energy", "method": {"name": "r²SCAN", "program": "dft", "known_error": "On alloys and other crystals with few anions or none in our tests, it missed measured formation enthalpies by 0.05 eV per atom and volumes by 1.5% on average. Its competing phases and elements may have used any of our builds. Put on one zero, their energies agreed within 0.13 meV per atom in nine of ten, but about one magnetic run in fifty ended in another state."}, "notes": ["A learned potential took the relaxation's first steps, and DFT finished it. No distortion of lower symmetry was looked for, except any that an order of spins or orbitals brings, so the crystal may be unstable against one.", "The values with spin–orbit coupling rest on a further run, with no atom moved. All the others leave it out.", "The hull is built from a list of measured and predicted phases of these elements, in the same method. Most of those were relaxed by a learned potential and then loosely by DFT, which in a few left the potential's cell as it was.", "In our tests the cohesive energies of 22 transition metals missed by 0.4 eV per atom on average, and a compound carries its elements' errors in proportion.", "The states at the Fermi level are averaged over about 0.1 eV.", "A label such as Nb1 counts that element's sites, in the structure's order.", "The formation energy is relative to bcc Nb, fcc Au and fcc Al.", "Our list of phases has no other structure of this formula, so none was compared."], "structure": {"cell": {"a": 5.183, "b": 5.207, "c": 10.374}, "sites": [["Nb", "2m", 0, 0.251, 0], ["Nb", "2n", 0, 0.2455, 0.5], ["Nb", "2s", 0.5, 0, 0.1224], ["Nb", "2s", 0.5, 0, 0.3713], ["Nb", "4x", 0.2463, 0.5, 0.2514], ["Au", "1f", 0.5, 0.5, 0], ["Al", "1h", 0.5, 0.5, 0.5], ["Al", "2q", 0, 0, 0.2509]], "relaxed_in": "r²SCAN", "before_relaxation": {"source": "a calculated one from the Alexandria database", "space_group": "Pmmm", "cell": {"a": 5.218, "b": 5.229, "c": 10.421}, "sites": [["Nb", "2m", 0, 0.2498, 0], ["Nb", "2n", 0, 0.2489, 0.5], ["Nb", "2s", 0.5, 0, 0.1238], ["Nb", "2s", 0.5, 0, 0.3718], ["Nb", "4x", 0.2476, 0.5, 0.2522], ["Au", "1f", 0.5, 0.5, 0], ["Al", "1h", 0.5, 0.5, 0.5], ["Al", "2q", 0, 0, 0.2514]]}}, "values": {"formation_energy_eV_per_atom": -0.211, "energy_above_hull_meV_per_atom": 23, "cohesive_energy_eV_per_atom": 5.92, "band_gap_eV": 0.0, "states_at_fermi_level_per_eV_per_atom": 1.37, "unenhanced_sommerfeld_coefficient_mJ_per_K2_per_mol_of_atoms": 3.23, "density_g_per_cm3": 8.26, "volume_Å3_per_atom": 17.5, "magnetic_order": "none", "formation_energy_with_spin_orbit_eV_per_atom": -0.221, "band_gap_with_spin_orbit_eV": 0.0, "states_at_fermi_level_with_spin_orbit_per_eV_per_atom": 1.36, "dimensions_of_bonding": 3, "is_polar": false, "nearest_neighbours_Å": {"Nb–Nb": 2.54, "Nb–Al": 2.88, "Nb–Au": 2.9}, "neighbours": {"Nb1 and Nb3": "10 Nb (2 at 2.54 to 2.61 and 8 at 3.17 to 3.21 Å), 2 Au at 2.90 Å and 2 Al at 2.91 Å", "Nb2 and Nb4": "10 Nb (2 at 2.56 to 2.67 and 8 at 3.17 to 3.18 Å) and 4 Al at 2.88 to 2.93 Å", "Nb5": "10 Nb (2 at 2.55 to 2.63 and 8 at 3.17 to 3.21 Å), 3 Al at 2.90 Å and 1 Au at 2.92 Å", "Au": "12 Nb (8 at 2.90 and 4 at 2.92 Å) [icosahedron]", "Al1 and Al2": "12 Nb at 2.88 to 2.93 Å [icosahedron]"}, "lowest_mixture_of_other_formulas": [{"formula": "Nb2Al", "space_group": "P4_2/mnm", "share_of_atoms": 0.562, "formation_energy_eV_per_atom": -0.349, "structure_is_from": "the Materials Project"}, {"formula": "Nb7Au", "space_group": "P4/mmm", "share_of_atoms": 0.312, "formation_energy_eV_per_atom": -0.079, "structure_is_by_analogy": true}, {"formula": "Nb13Au3", "space_group": "Pmmm", "share_of_atoms": 0.125, "formation_energy_eV_per_atom": -0.11, "structure_is_by_analogy": true}], "energy_above_that_mixture_meV_per_atom": 23}, "notes_on_the_results": {"notes": ["No lower state came from starting with parallel or opposed spins. The relaxation ended with a net 0.32 μB in its cell of 16 atoms, which counts as only a trace, so the final run had no spin."]}, "run_times": {"relaxation_and_ground_state": ["The learned potential PET-MAD, first guess at the structure, which DFT may not use (16 atoms): 12 s on 4 vCPUs (AMD EPYC).", "r²SCAN single point, 3 runs (16 atoms): from 19 s (144 k-points, light settings) to 24 s (36 k-points, spin-polarised) on 4 vCPUs (AMD EPYC), summing to 62 s.", "r²SCAN single point, 18 runs: from 13 s (16 atoms, 144 k-points, spin-polarised, light settings) to 33 s (32 atoms, 64 k-points, spin-polarised, light settings) on 16 vCPUs (AMD EPYC), summing to 5.2 min.", "r²SCAN relaxation (16 atoms, 144 k-points, spin-polarised, 8 steps): 58 s on 16 vCPUs (AMD EPYC).", "r²SCAN single point with band energies (16 atoms, 180 k-points, bands at 170 k-points): 17 s on 16 vCPUs (AMD EPYC).", "r²SCAN single point with density of states (16 atoms, 64 k-points, 512-point k-mesh for the density of states): 12 s on 16 vCPUs (AMD EPYC).", "r²SCAN+SOC single point with density of states (16 atoms, 64 k-points, 512-point k-mesh for the density of states): 48 s on 16 vCPUs (AMD EPYC).", "Together these used 2.1 vCPU-hours."]}}